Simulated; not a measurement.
{"formula": "Cs4PbNp3O12", "space_group": "Im-3m", "property": "magnetic ground state among collinear orders", "method": {"name": "r²SCAN+U (U = 1 eV on Np)", "program": "dft", "known_error": "Our tests don't give its error for the magnetic order of a compound of Np or Pu, and it can choose the wrong order, or give one to a crystal that really has none."}, "notes": ["The moments are spins alone, and a site's is that within a sphere whose radius is about 0.4 of its atom's shortest bond.", "A label such as O2 counts that element's sites, in the structure's order.", "The values with spin–orbit coupling rest on a further run, with no atom moved and the spins started along c. All the others leave it out. A small change in an actinide's spin doesn't show that the coupling matters little.", "The moments on neptunium are the spins alone, without the orbital moment, which opposes the spin and is usually as large or larger. The real moments on neptunium, and their order, may be quite different, or they may vanish.", "With spin–orbit coupling a gap in r²SCAN+U is usually too narrow, so it needn't be nearer the real one than the gap without."], "caution": "Some of these results are doubtful; see the notes after them.", "values": {"magnetic_order": "antiferromagnetic", "kind_of_order_is_decided_in_this_method": true, "net_moment_μB_per_formula_unit": 0.0, "site_moments_μB": {"Np": [0.98, -0.98], "O2": [0.05, -0.05]}, "with_spin_orbit": {"sizes_of_spin_moments_μB": {"Np": 0.91}}, "without_it_on_the_same_k_points": {"sizes_of_spin_moments_μB": {"Np": 0.98}}, "list_of_orders": [{"order": "the ground state's order (spins opposed in all of the Np–Np pairs at 4.43 Å)", "energy_meV_per_magnetic_atom": -14.3}, {"order": "spins opposed in 2/3 of the Np–Np pairs at 4.43 Å", "energy_meV_per_magnetic_atom": -9.5}, {"order": "spins opposed in 1/3 of the Np–Np pairs at 4.43 Å", "energy_meV_per_magnetic_atom": -5.2}, {"order": "parallel spins", "energy_meV_per_magnetic_atom": 0}]}, "structure": {"cell": {"a": 8.865}, "sites": [["Cs", "8c", 0.25, 0.25, 0.25], ["Pb", "2a", 0, 0, 0], ["Np", "6b", 0, 0.5, 0.5], ["O", "12d", 0.25, 0, 0.5], ["O", "12e", 0.285, 0, 0]], "relaxed_in": "r²SCAN+U (U = 1 eV on Np)", "starting_structure": "a calculated one from the Alexandria database"}, "ground_state": {"method": "r²SCAN+U", "program": "dft", "energy_above_hull_meV_per_atom": 24}, "notes_on_the_results": {"notes": ["By their coarse meshes of k-points, the list's energies can be several meV off.", "Spins are opposed in all of the Np–Np pairs at 4.43 Å and in none at 6.27 Å. The spins form alternating (111) layers, 2.6 Å apart. The pairs that O bridges at over 140° are Np–O–Np at 4.43 Å (180°), all opposed.", "This is the lowest state found from five collinear starts. The list's distances and energies, per Np, are from rougher runs with fewer k-points, on the structure relaxed from parallel spins. With the full k-points, and relaxed only where that promised a gain, this state lies 14.1 meV per Np below parallel spins. Relaxing this order promised next to no gain, so its structure is the one to which the parallel start relaxed. The list leaves out the state without moments, which lies at +910.", "The electrons with a U may settle in several states, and this is the lowest that a search found in this cell.", "The ground state's band edges weren't searched for again with spin–orbit coupling, so its gap with that may be too wide."]}}